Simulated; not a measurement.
{"series": "Core levels after adsorption of imidazole on Si(100)", "what_changes": "how the surface is ended", "about": "These values are gathered from the members' own records, and the series may have further members that aren't given here. A pair of members is compared in the methods that have both. The methods disagree on it if two put it in opposite orders, each by more than any stated margin, and it's otherwise too close to tell if one is within that margin. Signs are counted likewise. A percentage is null where the mean size is within the margin. Agreement between methods doesn't show that they're right.", "quantities": [{"quantity": "N 1s binding energy from the clean face's vacuum level, in eV", "methods_and_checks": ["Plane-wave PAW DFT in VASP 6.6.1, as the difference of total energies with and without a core hole, corrected on a surface for the hole's periodic images. Each functional takes the same structure, which r²SCAN+rVV10 in our DFT code relaxed, mostly from a learned potential's proposal. Each element's binding energies are tied to one measured line, so the functionals' agreement on their size shows little, and it's their changes between members that test them. The runs have a frozen core, and on our test molecules r²SCAN's 2p shifts of Al, Si, P and S were on average 6 to 7% larger than all-electron PySCF's, by up to 0.6 eV, and some metals' were off by as large a share or more. A small shift whose initial- and final-state parts nearly cancel can be off by a larger one. A member with unlike atoms of an element gives the sort that its note names. Unless the quantity names an element, that atom can be of another element from one member to the next, as the one that binds comes first. Outside metals each face has its own zero, its vacuum level, so a change of binding energy between faces includes that of their potentials, and spectra wouldn't show it as it stands. Members can differ in their site and coverage, and their own records have the known errors."], "members": [{"member": "Si(100)-(2×1), with one Cl on each dimer atom", "note": "1s of N in imidazole, bonded to 2 C, and to Si of the surface", "r²SCAN": 406.31, "HSE06": 406.39, "PBEsol": 406.25}, {"member": "Si(100)-(2×1), with one OH and one H on each dimer, and every OH on the same side of the row", "note": "1s of N in imidazole (which has no bond to the surface), bonded to 2 C", "r²SCAN": 404.2, "HSE06": 404.24, "PBEsol": 404.28}], "agreement": {"margin": 0.1, "all methods": {"on_each_member's_sign": {"agree": 2, "disagree": 0}, "on_each_pair's_order": {"agree": 1, "disagree": 0}}, "HSE06 against r²SCAN": {"on_each_member's_sign": {"agree": 2, "disagree": 0}, "on_each_pair's_order": {"agree": 1, "disagree": 0}, "mean_difference": 0.06, "mean_absolute_difference_as_percent_of_the_mean_size": 0.0, "mean_absolute_difference_in_changes_between_members_as_percent_of_their_mean_size": 1.9}, "PBEsol against r²SCAN": {"on_each_member's_sign": {"agree": 2, "disagree": 0}, "on_each_pair's_order": {"agree": 1, "disagree": 0}, "mean_difference": 0.01, "mean_absolute_difference_as_percent_of_the_mean_size": 0.0, "mean_absolute_difference_in_changes_between_members_as_percent_of_their_mean_size": 6.6}}}, {"quantity": "shift from free imidazole's N bonded to 2 C, in eV", "methods_and_checks": ["Plane-wave PAW DFT in VASP 6.6.1, as the difference of total energies with and without a core hole, corrected on a surface for the hole's periodic images. Each functional takes the same structure, which r²SCAN+rVV10 in our DFT code relaxed, mostly from a learned potential's proposal. Each element's binding energies are tied to one measured line, so the functionals' agreement on their size shows little, and it's their changes between members that test them. The runs have a frozen core, and on our test molecules r²SCAN's 2p shifts of Al, Si, P and S were on average 6 to 7% larger than all-electron PySCF's, by up to 0.6 eV, and some metals' were off by as large a share or more. A small shift whose initial- and final-state parts nearly cancel can be off by a larger one. A member with unlike atoms of an element gives the sort that its note names. Unless the quantity names an element, that atom can be of another element from one member to the next, as the one that binds comes first. Outside metals each face has its own zero, its vacuum level, so a change of binding energy between faces includes that of their potentials, and spectra wouldn't show it as it stands. Members can differ in their site and coverage, and their own records have the known errors."], "members": [{"member": "Si(100)-(2×1), with one Cl on each dimer atom", "note": "1s of N in imidazole, bonded to 2 C, and to Si of the surface; counted from free imidazole's N bonded to 2 C", "r²SCAN": 1.98, "HSE06": 2.01, "PBEsol": 1.81}, {"member": "Si(100)-(2×1), with one OH and one H on each dimer, and every OH on the same side of the row", "note": "1s of N in imidazole (which has no bond to the surface), bonded to 2 C; counted from free imidazole's N bonded to 2 C", "r²SCAN": -0.13, "HSE06": -0.14, "PBEsol": -0.16}], "agreement": {"margin": 0.1, "all methods": {"on_each_member's_sign": {"agree": 2, "disagree": 0}, "on_each_pair's_order": {"agree": 1, "disagree": 0}}, "HSE06 against r²SCAN": {"on_each_member's_sign": {"agree": 2, "disagree": 0}, "on_each_pair's_order": {"agree": 1, "disagree": 0}, "mean_difference": 0.01, "mean_absolute_difference_as_percent_of_the_mean_size": 1.9, "mean_absolute_difference_in_changes_between_members_as_percent_of_their_mean_size": 1.9}, "PBEsol against r²SCAN": {"on_each_member's_sign": {"agree": 2, "disagree": 0}, "on_each_pair's_order": {"agree": 1, "disagree": 0}, "mean_difference": -0.1, "mean_absolute_difference_as_percent_of_the_mean_size": 9.5, "mean_absolute_difference_in_changes_between_members_as_percent_of_their_mean_size": 6.6}}}, {"quantity": "C 1s binding energy from the clean face's vacuum level, in eV", "methods_and_checks": ["Plane-wave PAW DFT in VASP 6.6.1, as the difference of total energies with and without a core hole, corrected on a surface for the hole's periodic images. Each functional takes the same structure, which r²SCAN+rVV10 in our DFT code relaxed, mostly from a learned potential's proposal. Each element's binding energies are tied to one measured line, so the functionals' agreement on their size shows little, and it's their changes between members that test them. The runs have a frozen core, and on our test molecules r²SCAN's 2p shifts of Al, Si, P and S were on average 6 to 7% larger than all-electron PySCF's, by up to 0.6 eV, and some metals' were off by as large a share or more. A small shift whose initial- and final-state parts nearly cancel can be off by a larger one. A member with unlike atoms of an element gives the sort that its note names. Unless the quantity names an element, that atom can be of another element from one member to the next, as the one that binds comes first. Outside metals each face has its own zero, its vacuum level, so a change of binding energy between faces includes that of their potentials, and spectra wouldn't show it as it stands. Members can differ in their site and coverage, and their own records have the known errors."], "members": [{"member": "Si(100)-(2×1), with one Cl on each dimer atom", "note": "1s of C in imidazole, bonded to H and 2 N; its own record has a doubt. Its energy was slow to settle, probably as electrons drifted into a level that the hole pulls down, so every functional's value may include some or all of that transfer.", "HSE06": 292.91, "PBEsol": 292.6}, {"member": "Si(100)-(2×1), with one OH and one H on each dimer, and every OH on the same side of the row", "note": "1s of C in imidazole (which has no bond to the surface), bonded to H and 2 N", "r²SCAN": 291.49, "HSE06": 291.58, "PBEsol": 291.46}]}, {"quantity": "shift from free imidazole's C bonded to H and 2 N, in eV", "methods_and_checks": ["Plane-wave PAW DFT in VASP 6.6.1, as the difference of total energies with and without a core hole, corrected on a surface for the hole's periodic images. Each functional takes the same structure, which r²SCAN+rVV10 in our DFT code relaxed, mostly from a learned potential's proposal. Each element's binding energies are tied to one measured line, so the functionals' agreement on their size shows little, and it's their changes between members that test them. The runs have a frozen core, and on our test molecules r²SCAN's 2p shifts of Al, Si, P and S were on average 6 to 7% larger than all-electron PySCF's, by up to 0.6 eV, and some metals' were off by as large a share or more. A small shift whose initial- and final-state parts nearly cancel can be off by a larger one. A member with unlike atoms of an element gives the sort that its note names. Unless the quantity names an element, that atom can be of another element from one member to the next, as the one that binds comes first. Outside metals each face has its own zero, its vacuum level, so a change of binding energy between faces includes that of their potentials, and spectra wouldn't show it as it stands. Members can differ in their site and coverage, and their own records have the known errors."], "members": [{"member": "Si(100)-(2×1), with one Cl on each dimer atom", "note": "1s of C in imidazole, bonded to H and 2 N; counted from free imidazole's C bonded to H and 2 N; its own record has a doubt. Its energy was slow to settle, probably as electrons drifted into a level that the hole pulls down, so every functional's value may include some or all of that transfer.", "HSE06": 0.9, "PBEsol": 0.65}, {"member": "Si(100)-(2×1), with one OH and one H on each dimer, and every OH on the same side of the row", "note": "1s of C in imidazole (which has no bond to the surface), bonded to H and 2 N; counted from free imidazole's C bonded to H and 2 N", "r²SCAN": -0.43, "HSE06": -0.42, "PBEsol": -0.5}]}, {"quantity": "shift from free imidazole's N bonded to H and 2 C, in eV", "methods_and_checks": ["Plane-wave PAW DFT in VASP 6.6.1, as the difference of total energies with and without a core hole, corrected on a surface for the hole's periodic images. Each functional takes the same structure, which r²SCAN+rVV10 in our DFT code relaxed, mostly from a learned potential's proposal. Each element's binding energies are tied to one measured line, so the functionals' agreement on their size shows little, and it's their changes between members that test them. The runs have a frozen core, and on our test molecules r²SCAN's 2p shifts of Al, Si, P and S were on average 6 to 7% larger than all-electron PySCF's, by up to 0.6 eV, and some metals' were off by as large a share or more. A small shift whose initial- and final-state parts nearly cancel can be off by a larger one. A member with unlike atoms of an element gives the sort that its note names. Unless the quantity names an element, that atom can be of another element from one member to the next, as the one that binds comes first. Outside metals each face has its own zero, its vacuum level, so a change of binding energy between faces includes that of their potentials, and spectra wouldn't show it as it stands. Members can differ in their site and coverage, and their own records have the known errors."], "members": [{"member": "Si(100)-(2×1), with one Cl on each dimer atom", "note": "1s of N in imidazole, bonded to H and 2 C; counted from free imidazole's N bonded to H and 2 C; its own record has a doubt. Its energy was slow to settle, probably as electrons drifted into a level that the hole pulls down, so every functional's value may include some or all of that transfer.", "PBEsol": 0.53}, {"member": "Si(100)-(2×1), with one OH and one H on each dimer, and every OH on the same side of the row", "note": "1s of N in imidazole (which has no bond to the surface), bonded to H and 2 C; counted from free imidazole's N bonded to H and 2 C", "r²SCAN": -0.55, "HSE06": -0.55, "PBEsol": -0.62}]}, {"quantity": "shift from free imidazole's C bonded to H, C and N, in eV", "methods_and_checks": ["Plane-wave PAW DFT in VASP 6.6.1, as the difference of total energies with and without a core hole, corrected on a surface for the hole's periodic images. Each functional takes the same structure, which r²SCAN+rVV10 in our DFT code relaxed, mostly from a learned potential's proposal. Each element's binding energies are tied to one measured line, so the functionals' agreement on their size shows little, and it's their changes between members that test them. The runs have a frozen core, and on our test molecules r²SCAN's 2p shifts of Al, Si, P and S were on average 6 to 7% larger than all-electron PySCF's, by up to 0.6 eV, and some metals' were off by as large a share or more. A small shift whose initial- and final-state parts nearly cancel can be off by a larger one. A member with unlike atoms of an element gives the sort that its note names. Unless the quantity names an element, that atom can be of another element from one member to the next, as the one that binds comes first. Outside metals each face has its own zero, its vacuum level, so a change of binding energy between faces includes that of their potentials, and spectra wouldn't show it as it stands. Members can differ in their site and coverage, and their own records have the known errors."], "members": [{"member": "Si(100)-(2×1), with one Cl on each dimer atom", "note": "1s of C in imidazole, bonded to H, C and N; counted from free imidazole's C bonded to H, C and N (the one at 290.84 eV in r²SCAN, 1.37 and 1.37 Å from its heavy neighbours); its own record has a doubt. Its energy was slow to settle, probably as electrons drifted into a level that the hole pulls down, so every functional's value may include some or all of that transfer. Of its like atoms that share a line, only the one with the hole gives the shift. They differ in the gas, so a step to another member can include a change of atom.", "HSE06": 1.0, "PBEsol": 0.8}, {"member": "Si(100)-(2×1), with one OH and one H on each dimer, and every OH on the same side of the row", "note": "1s of C in imidazole (which has no bond to the surface), bonded to H, C and N; the mean of 1 at -0.16 and 1 at -0.27 in r²SCAN; counted from free imidazole's C bonded to H, C and N (the one at 290.84 eV in r²SCAN, 1.37 and 1.37 Å from its heavy neighbours) and free imidazole's C bonded to H, C and N (the one at 291.27 eV in r²SCAN, 1.37 and 1.37 Å from its heavy neighbours)", "r²SCAN": -0.21, "HSE06": -0.21, "PBEsol": -0.26}]}]}